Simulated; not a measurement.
{"material": "amorphous Si₇₀Mg₂₅Y₅ oxide", "family": "silicate, aluminate and oxynitride glasses", "design": {"Al": 0, "Mg": 25, "Sr": 0, "La": 0, "Y": 5, "Sc": 0, "Ta": 0, "Ti": 0, "nitrogen": 0}, "nominal_atomic_percent": {"Si": 25.69, "Mg": 9.17, "Y": 1.83, "O": 63.3}, "method": "A learned potential (a NEP fitted to r²SCAN) cooled 16 melts of about 400 atoms from 4010 K at 7 K/ps in LAMMPS. Anions were kept from pairing in the melts, and any percentage of N in the name is of the anions. The densities and neighbours are the potential's, at 300 K, over the 16 that stayed amorphous. The mean coordination counts the anions around a cation, which lie within 2.7 Å of Mg, 2.1 Å of Si and 3 Å of Y. The neighbours are counted in the same way. The rest are means over small cells, which the potential quenched faster. r²SCAN in the DFT code relaxed the atoms without spin, in a cell whose volume the potential had set, and HSE06 was run on the result. A gap lies between a cell's highest filled and lowest empty levels at Γ, so tail and defect states count. The formation energy is from the elements' crystals and O₂ and N₂ molecules, with no correction. The quench is many orders of magnitude faster than any real melt's, and the glass has no hydrogen or pores, so a deposited film may be denser or lighter. This composition may crystallise or unmix when it is really melted.", "check_against_measurements": {"summary": "This method's density was compared with 56 measurements on bulk silicate, aluminate and oxynitride glasses, of which 23 were new after the potential's last refit. It was 4% low on average and 11% low at worst, in the only glass with Ta, and a change between two glasses was off by 3.7% (root mean square). Only one glass had Ti, and every one with nitrogen also had Mg, Sr, Sc, Y or La. The number density is the same quantity over the known mean mass, so it has the same errors. No deposited film was compared, and nor was any gap, formation energy or coordination number.", "properties": {"density": {"bar": "met", "least_change_taken_as_resolved": "8%"}, "number density": {"bar": "met", "least_change_taken_as_resolved": "8%"}}}, "density_g_per_cm3": {"mean": 2.521, "standard_error": 0.013}, "atoms_per_nm3": {"mean": 71.578, "standard_error": 0.346}, "mean_coordination": {"mean": 4.268, "standard_error": 0.011}, "formation_energy_ev_per_atom": {"mean": -2.971, "standard_error": 0.006}, "r2scan_gap_ev": {"mean": 4.398, "standard_error": 0.128}, "hse06_gap_ev": {"mean": 5.494, "standard_error": 0.133}, "each_glass_density_g_per_cm3": [2.501, 2.542, 2.48, 2.544, 2.451, 2.55, 2.497, 2.536, 2.557, 2.583, 2.443, 2.549, 2.564, 2.496, 2.613, 2.429], "neighbours": {"Mg": {"O": {"number": 4.648, "distance_angstrom": 2.081}}, "Si": {"O": {"number": 4.002, "distance_angstrom": 1.63}}, "Y": {"O": {"number": 6.093, "distance_angstrom": 2.343}}}, "small_cells": {"asked": 6, "relaxed": 6, "with_hse06": 6, "whose_relaxation_ended_early": 0, "with_crystalline_order": 0}, "run_times": ["a learned potential's quench at 7 K/ps in LAMMPS, 4 melts to a run, 4 runs (398 to 401 atoms): 2,750 to 4,533 s each on 4 vCPUs (AMD EPYC, Intel Xeon).", "a learned potential's quench of 6 small cells in LAMMPS (79 atoms): 291 s on 4 vCPUs (AMD EPYC).", "r²SCAN relaxation, 6 runs (79 atoms): 37 to 169 s each on 16 vCPUs (Intel Xeon).", "r²SCAN single point, 6 runs (79 atoms): 7 to 14 s each on 16 vCPUs (AMD EPYC, Intel Xeon).", "HSE06 single point, 6 runs (79 atoms): 14 to 46 s each on 16 vCPUs (AMD EPYC, Intel Xeon)."]}